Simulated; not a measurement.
{"formula": "MgZnRhO4", "space_group": "Imma", "property": "orbital make-up of the electronic states", "method": {"name": "r²SCAN, with Löwdin's projections of the states", "program": "our DFT code", "known_error": "In our tests on 61 crystals, our DFT code and VASP agreed within 0.05 eV on a centre and 1 point on a share nine times in ten, but another choice of orbitals often changes a share by 10 to 60% of itself, and typically moves a centre by 0.1 eV, or by 0.3 for an early metal's d and 0.7 for a metal's p."}, "notes": ["Our DFT code projects the states on free atoms' orbitals, made orthogonal by Löwdin's method, and our own script averages over energy, so counts and shares are approximate.", "A shell's centre is the mean energy of the middle 80% of its filled states, over all its element's atoms, and its marks are the means around their 10% and 90% points. Its count includes its share of the bonds, so a formally empty shell has one too.", "What a shell has below the lowest energy that is counted, as in the 2s bands of N, O and F, is left out, so its count can be short.", "In our tests against measurement (in arXiv:1505.05245 and arXiv:2007.11150), r²SCAN put the d states of Zn and Cd 1.6 to 3.2 eV too high.", "Energies are from the Fermi level, and states are counted down to −12 eV, or −17 for Zn 3d. A shell may have gaps between its marks, so its centre is a mean and needn't be a level. Weight in a distant band can pull a mark far out, and the centre too.", "Densities of states are of both spins, and are converged to about 5%, except beside narrow peaks and in dips. Those at the Fermi level are averaged over about 0.1 eV, so beside a steep edge they take in its tail.", "The rest of the states lies in shells that aren't named, such as most elements' outer s, or in no orbital, as between the atoms. Most metals' empty p shells aren't projected on, so their neighbours' counts and shares take in part of that weight.", "The remaining notes are on the crystal's structure and ground state.", "Without a U, r²SCAN can turn an insulating oxide or halide with moments into a metal.", "r²SCAN can give a metal moments that are too large, or that the real one lacks, and can choose the wrong order."], "caution": "The crystal's structure or ground state is in some doubt; see the notes after the results.", "structure": {"cell": {"a": 5.886, "b": 6.082, "c": 8.403}, "sites": [["Mg", "4c", 0.25, 0.25, 0.25], ["Zn", "4e", 0, 0.25, 0.6413], ["Rh", "4a", 0, 0, 0], ["O", "8h", 0, 0.0172, 0.2339], ["O", "8i", 0.2278, 0.25, 0.0025]], "relaxed_in": "r²SCAN", "starting_structure": "a calculated one from the Alexandria database"}, "values": {"filled_shells": {"Zn 3d": {"electrons_per_atom": 9.9, "centre_eV": -5.38, "lower_mark_eV": -6.5, "upper_mark_eV": -3.2}, "Rh 4d": {"electrons_per_atom": 7.0, "centre_eV": -3.42, "lower_mark_eV": -6.6, "upper_mark_eV": -0.6}, "O 2p": {"electrons_per_atom": 5.1, "centre_eV": -3.86, "lower_mark_eV": -6.5, "upper_mark_eV": -1.5}}, "states_at_the_fermi_level_per_eV_per_atom": 0.13, "mean_states_per_eV_per_atom_in_ranges_from_the_fermi_level": {"−1.5 to 0 eV": 0.47, "−0.3 to 0 eV": 0.11, "0 to 0.3 eV": 0.43, "0 to 1.5 eV": 0.095}, "shares_at_the_fermi_level_percent": {"Rh 4d": 58, "O 2p": 38, "Zn 3d": 1, "the rest": 3}, "states_at_the_fermi_level_per_eV_per_atom_of_its_element": {"Zn 3d": 0.012, "Rh 4d": 0.54, "O 2p": 0.088}}, "ground_state": {"method": "r²SCAN", "program": "our DFT code", "energy_above_hull_meV_per_atom": 15, "magnetic_order": "antiferromagnetic", "kind_of_order_is_decided_in_this_method": false}, "notes_on_the_results": {"notes": ["Within 1.5 eV of the Fermi level the density of states, per eV and atom and averaged over about 0.1 eV, is highest (0.81) at −1.05 eV. It stays above half of that from −1.28 to −0.33 eV. Unaveraged, it is under 0.002, as in a gap or a very light band, from about +0.47 to +1.63 eV.", "The remaining notes are on the crystal's structure and ground state.", "The magnetic order is undecided, since the lowest states are too close to rank with confidence.", "The ground state leaves out spin–orbit coupling, which is strong on Rh, and can change or remove the moments, and with them the order and any gap."]}, "run_times": {"this_property": ["Our DFT code, r²SCAN single point with density of states (14 atoms, 8×8×8 k-mesh, 14×14×14 k-mesh for the density of states, spin-polarised): 88 s on 16 vCPUs (AMD EPYC)."]}}